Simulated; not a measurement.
{"formula": "CuMnFe4O8", "space_group": "F-43m", "property": "plasma frequency and Fermi velocity", "method": {"name": "r²SCAN+U (U = 1.7 eV on Mn and 2.5 eV on Fe)", "program": "The DFT code and BoltzTraP2 26.3.1", "known_error": "In our tests on 28 metals, its plasma frequencies missed the measured ones by 13% in the median and were mostly too high, most of all in the magnets Fe and FeSn, at 1.7 and 2.6 times the measured."}, "notes": ["BoltzTraP2 interpolated the bands from 417 irreducible k-points. The sums over the Fermi surface are at 300 K, without spin–orbit coupling, averaged over magnetic domains. The plasma frequency is Drude's, unscreened. All electrons are taken to have one mean free path λ, which isn't calculated. Correlations that make electrons heavier are left out.", "These figures depend on the U, and this method can leave a real Mott insulator metallic.", "These are the figures of the magnetic order that is given, and can change much with that order.", "The remaining notes are on the crystal's structure and ground state.", "r²SCAN binds monovalent Cu in oxides too weakly against divalent Cu and the metal, by about 0.1 eV for each Cu atom in our test against measurement. So it makes Cu₂O unstable against CuO and Cu, though the real one is stable.", "r²SCAN+U can choose the wrong magnetic order, or give one to a crystal that really has none."], "caution": "Some of these results are doubtful; see the notes after them.", "structure": {"cell": {"a": 8.482}, "sites": [["Cu", "4a", 0, 0, 0], ["Mn", "4c", 0.25, 0.25, 0.25], ["Fe", "16e", 0.6248, 0.6248, 0.6248], ["O", "16e", 0.3863, 0.3863, 0.3863], ["O", "16e", 0.8652, 0.8652, 0.8652]], "relaxed_in": "r²SCAN+U (U = 1.7 eV on Mn and 2.5 eV on Fe)", "starting_structure": "a calculated one from the Materials Project"}, "values": {"plasma_frequency_eV": 0.33, "rms_fermi_velocity_1e5_m_per_s": 0.94, "resistivity_times_mean_free_path_1e-16_ohm_m2": 502, "spin_polarisation_of_current_percent": 73}, "ground_state": {"method": "r²SCAN+U", "program": "dft", "energy_above_hull_meV_per_atom": 59, "magnetic_order": "ferrimagnetic"}, "notes_on_the_results": {"notes": ["The mean plasma frequency is 0.31 eV for the majority spin and 0.12 eV for the minority spin, which add in squares. In these sums the two spins have 0.05 and 0.00 states per eV and atom. With one relaxation time, the current's spin polarisation is 73%, in favour of the majority spin.", "In this method it has few carriers, whose number rests on a slight overlap of the bands, so these figures are only rough.", "The remaining notes are on the crystal's structure and ground state.", "In its magnetic order, a distortion strains the crystal by up to 0.6% and shifts atoms by up to 0.04 Å, which is averaged out in the structure that is given.", "The crystal comes out as a metal with its U, which suits insulators: a U favours moments, and an order of charges or orbitals that would open a gap can be missed.", "The search for the ground state has two passes, and its times and messages cover both. That descent is used where it ends clearly lower. The competing phases had no such descent, so a magnetic one may have a lower state too, which would raise the crystal against it.", "The filling of the orbitals can lower the symmetry, and so split sites and k-points that would be equivalent. The space group, polarity and names of k-points here are those of the structure with any slight distortion averaged out. To within 0.01 Å, the relaxed atoms themselves have the space group R3m."]}, "run_times": {"this_property": ["r²SCAN+U single point with band energies, 5 runs (14 atoms, 676 k-points, spin-polarised): from 35 s (bands at 146 k-points) to 68 s (bands at 417 k-points) on 16 vCPUs (Intel Xeon), summing to 4.3 min.", "BoltzTraP2, band interpolation and Boltzmann transport, 3 runs (14 atoms, 8 bands): from 3 s (65 irreducible k-points) to 7 s (417 irreducible k-points) on 4 vCPUs (AMD EPYC), summing to 15 s.", "Together these used 69 vCPU-minutes."]}}